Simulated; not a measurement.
{"material": "K₀.₅Ag₀.₅SbO₃/KTa₀.₂₅Nb₀.₇₅O₃ on K₀.₅Ag₀.₅SbO₃(001)", "family": "junctions of perovskite oxides", "design": {"substrate": "K0.5Ag0.5SbO3", "face": "001", "first": "K0.5Ag0.5SbO3", "second": "KTa0.25Nb0.75O3"}, "junction": "K₀.₅Ag₀.₅SbO₃/KTa₀.₂₅Nb₀.₇₅O₃ on K₀.₅Ag₀.₅SbO₃(001)", "structure": "perovskite", "substrate": "K₀.₅Ag₀.₅SbO₃", "face": "(001)", "method": {"program": "dft", "version": "0.2.0 for most permittivities and relaxations of superlattices", "settings": "PAW at 520 eV. Each layer is relaxed in r²SCAN as a strained bulk crystal. Its band edges are those of a dielectric-dependent hybrid, which is PBE0 with its share of exact exchange set once to the inverse of the layer's electronic permittivity in r²SCAN. r²SCAN adds the shifts from a finer k-mesh and from spin–orbit coupling. The potentials at the atoms of an r²SCAN superlattice line up the two layers, whose middles are held while the interfaces relax, and the barriers are the mean of its two interfaces'."}, "check_against_measurements": {"summary": "The barrier for holes was compared with five measured junctions (Schafranek et al., 2011; Treske et al., 2015; Baniecki et al., 2017; Kim et al., 2019; Hoffmann et al., 2026), which are too few for a verdict. Two of the five are photoemission values that their authors think 0.3 and 0.4 eV too small, and two more junctions were left out since laboratories disagree. Its mean error was 0.58 eV in a value, more than the measured values' mean size of 0.34 eV, and 0.43 eV in a change between two junctions, which beats predicting no change (0.73 eV) only through one of the five. Two barriers calculated as 1.1 eV were measured as 0.16 and 0.30 eV, and one calculated as −0.54 eV as 0.15 eV. HSE06, which hadn't been chosen beforehand, did better on the same five, with 0.37 eV in a value and 0.16 eV in a change. The barrier for electrons did worse than predicting no change, with a mean error of 1.2 eV on six junctions, whose values were derived from valence offsets and gaps, or from tunnelling fits that their authors call underestimates (Kim et al., 2017 and 2019; Cho et al., 2021). Alloys and the gaps are unchecked.", "properties": {"barrier for holes": {"bar": "missed, with too few cases, an error in a change of 0.43 eV, against a bar of 0.35 and 0.73 for predicting no change, and an error in a value of 0.58 eV, against a bar of 0.17", "least_change_taken_as_resolved": "0.75 eV"}}, "failed": {"barrier for electrons": "an error in a change of 0.83 eV, against a bar of 0.13 and 0.27 for predicting no change"}}, "warnings": "An alloy is one small ordered cell, the interfaces are undoped, and the atoms don't vibrate. Whether a layer could be grown, or would relax its strain, separate or take another structure, is untested. Each bulk layer keeps a centre of inversion, so a ferroelectric is calculated unpolarised. The superlattice's free planes can polarise. In five junctions with a titanate, barring their moves in the plane changed the r²SCAN line-up by up to 0.05 eV. Relaxed in the DFT code's r²SCAN, eleven alloys' lattice constants lay from 0.1% below to 0.8% above the interpolated ones, so an alloy's strains can be out by that much. Two B cations in equal amounts are in rock-salt order, whose gap may be far from a random alloy's. The layers share an AO plane at one interface and a BO₂ plane at the other, and the barriers are the mean of the two. Those planes leave no charge even where the cations' valences differ, so any electron gas is left out.", "definitions": "The barrier for electrons is the second layer's conduction edge less the first's, and that for holes is the first's valence edge less the second's. Of the four methods, the last is the result, and the only one that the check against measurements speaks of. The substrate only sets the lattice in the plane. Strain is positive under tension, against a lattice that in an alloy is interpolated linearly between calculated ones.", "barriers_from_the_first_layer_into_the_second_eV": {"r²SCAN": {"electrons": 1.196, "holes": 0.581}, "HSE06": {"electrons": 1.546, "holes": 0.361}, "dielectric-dependent hybrid": {"electrons": 1.498, "holes": 0.442}, "that hybrid with spin–orbit coupling": {"electrons": 1.466, "holes": 0.495}}, "calculated_alignment": "straddling (type I)", "layers": [{"material": "K₀.₅Ag₀.₅SbO₃", "is_an_ordered_model_of_an_alloy": true, "strains_along_the_cell_vectors_in_the_plane_percent": [0.0, 0.0], "principal_strains_in_the_plane_percent": [-0.0, -0.0], "strain_along_the_growth_percent": 0.25, "mean_bonds_A": {"Sb–O": 1.996}, "mean_B_O_B_angles_degrees": {"in the plane": 162.1, "across the plane": 160.6}, "electronic_permittivity_r2scan": 5.58, "share_of_exact_exchange": 0.179, "orbitals_of_the_edges_r2scan": {"valence": {"O 2p": 0.376, "Ag 4d": 0.616}, "conduction": {"O 2s": 0.127, "O 2p": 0.5, "Sb 5s": 0.22, "K 4s": 0.025, "Ag 5s": 0.034, "Ag 4d": 0.091}}, "gap_eV": {"r²SCAN": 0.267, "HSE06": 1.027, "dielectric-dependent hybrid": 1.172, "that hybrid with spin–orbit coupling": 1.126}, "structure_before_relaxing_A": {"symbols": ["O", "O", "O", "O", "O", "O", "O", "O", "O", "O", "O", "O", "Sb", "Sb", "Sb", "Sb", "K", "Ag", "K", "Ag"], "cell": [[5.564, 0.0, 0.0], [0.0, 5.564, 0.0], [0.0, 0.0, 7.868]], "positions": [[1.2519, 1.5301, -0.196717], [4.0339, 1.2519, 0.196717], [1.5301, 4.3121, -0.196717], [4.3121, 4.0339, 0.196717], [0.278176, 0.0, 1.967], [2.503824, 2.782, 1.967], [1.2519, 1.5301, 4.130717], [4.0339, 1.2519, 3.737283], [1.5301, 4.3121, 4.130717], [4.3121, 4.0339, 3.737283], [-0.278176, 0.0, 5.901], [3.060176, 2.782, 5.901], [0.0, 0.0, 0.0], [2.782, 2.782, 0.0], [0.0, 0.0, 3.934], [2.782, 2.782, 3.934], [2.782, 0.0, 1.967], [0.0, 2.782, 1.967], [2.782, 0.0, 5.901], [0.0, 2.782, 5.901]]}, "structure_after_relaxing_A": {"symbols": ["O", "O", "O", "O", "O", "O", "O", "O", "O", "O", "O", "O", "Sb", "Sb", "Sb", "Sb", "K", "Ag", "K", "Ag"], "cell": [[5.564, 0.0, 0.0], [0.0, 5.564, 0.0], [0.0, 0.0, 7.887841]], "positions": [[1.233037, 1.548893, 7.561528], [4.014422, 1.232398, -7.8e-05], [1.549578, 4.331602, 7.887919], [4.330963, 4.015107, 0.326314], [0.161782, 0.296736, 1.97196], [2.485381, 2.620126, 1.97196], [1.233037, 1.548893, 4.270234], [4.014422, 1.232398, 3.943999], [1.549578, 4.331602, 3.943843], [4.330963, 4.015107, 3.617607], [5.402218, -0.296736, 5.915881], [3.078619, 2.943874, 5.915881], [0.0, 0.0, -0.0], [2.782, 2.782, -0.0], [0.0, 0.0, 3.943921], [2.782, 2.782, 3.943921], [2.813848, -0.031804, 1.97196], [0.02595, 2.756037, 1.97196], [2.750152, 0.031804, 5.915881], [-0.02595, 2.807963, 5.915881]]}}, {"material": "KTa₀.₂₅Nb₀.₇₅O₃", "is_an_ordered_model_of_an_alloy": true, "strains_along_the_cell_vectors_in_the_plane_percent": [-1.5, -1.5], "principal_strains_in_the_plane_percent": [-1.5, -1.5], "strain_along_the_growth_percent": 0.59, "mean_bonds_A": {"Ta–O": 1.98, "Nb–O": 1.982}, "mean_B_O_B_angles_degrees": {"in the plane": 180.0, "across the plane": 180.0}, "electronic_permittivity_r2scan": 5.45, "share_of_exact_exchange": 0.183, "orbitals_of_the_edges_r2scan": {"valence": {"O 2p": 1.0}, "conduction": {"Ta 5d": 0.013, "Nb 4d": 0.987}}, "gap_eV": {"r²SCAN": 2.044, "HSE06": 2.934, "dielectric-dependent hybrid": 3.112, "that hybrid with spin–orbit coupling": 3.087}, "structure_before_relaxing_A": {"symbols": ["O", "O", "O", "O", "O", "O", "O", "O", "O", "O", "O", "O", "Ta", "Nb", "Nb", "Nb", "K", "K", "K", "K"], "cell": [[5.564, 0.0, 0.0], [0.0, 5.564, 0.0], [0.0, 0.0, 8.062006]], "positions": [[1.2519, 1.5301, -0.201547], [4.0339, 1.2519, 0.201547], [1.5301, 4.3121, -0.201547], [4.3121, 4.0339, 0.201547], [0.278204, 0.0, 2.015501], [2.503796, 2.782, 2.015501], [1.2519, 1.5301, 4.23255], [4.0339, 1.2519, 3.829455], [1.5301, 4.3121, 4.23255], [4.3121, 4.0339, 3.829455], [-0.278204, 0.0, 6.046504], [3.060204, 2.782, 6.046504], [0.0, 0.0, 0.0], [2.782, 2.782, 0.0], [0.0, 0.0, 4.031003], [2.782, 2.782, 4.031003], [2.782, 0.0, 2.015501], [0.0, 2.782, 2.015501], [2.782, 0.0, 6.046504], [0.0, 2.782, 6.046504]]}, "structure_after_relaxing_A": {"symbols": ["O", "O", "O", "O", "O", "O", "O", "O", "O", "O", "O", "O", "Ta", "Nb", "Nb", "Nb", "K", "K", "K", "K"], "cell": [[5.564, 0.0, 0.0], [0.0, 5.564, 0.0], [2.5e-05, 1.3e-05, 8.036236]], "positions": [[1.390782, 1.391165, 8.036242], [4.172867, 1.390776, -5e-06], [1.391158, 4.173237, 8.036242], [4.173243, 4.172849, -6e-06], [-2.4e-05, 3.1e-05, 2.005738], [2.782015, 2.782032, 2.010411], [1.390273, 1.390707, 4.018103], [4.173339, 1.390283, 4.018138], [1.390687, 4.17373, 4.018098], [4.173752, 4.173306, 4.018134], [5.564049, -1.7e-05, 6.030499], [2.782011, 2.781981, 6.025825], [-0.0, 0.0, -0.0], [2.782, 2.782, -0.0], [1.3e-05, 7e-06, 4.018118], [2.782013, 2.782007, 4.018118], [2.782021, 1.3e-05, 2.011863], [1e-06, 2.782003, 2.011817], [2.782004, -0.0, 6.024373], [2.4e-05, 2.78201, 6.024419]]}}], "superlattice": {"thicknesses_A": {"K₀.₅Ag₀.₅SbO₃": 21.7, "KTa₀.₂₅Nb₀.₇₅O₃": 26.1}, "atoms_held": [1, 3, 6, 8, 11, 14, 17, 20, 23, 26, 29, 31, 34, 36, 39, 42, 45, 48, 51, 53, 56, 59, 63, 66, 70, 73, 76, 79, 82, 85, 89, 92, 95, 98, 102, 105, 108, 111, 115, 118], "structure_before_relaxing_A": {"symbols": ["O", "O", "O", "O", "O", "O", "O", "O", "O", "O", "O", "O", "O", "O", "O", "O", "O", "O", "O", "O", "O", "O", "O", "O", "O", "O", "O", "O", "O", "O", "O", "O", "O", "Sb", "Sb", "Sb", "Sb", "Sb", "Sb", "Sb", "Sb", "Sb", "Sb", "Sb", "K", "K", "K", "Ag", "Ag", "Ag", "K", "K", "Ag", "Ag", "Ag", "O", "O", "O", "O", "O", "O", "O", "O", "O", "O", "O", "O", "O", "O", "O", "O", "O", "O", "O", "O", "O", "O", "O", "O", "O", "O", "O", "O", "O", "O", "O", "O", "O", "O", "O", "O", "O", "O", "O", "Ta", "Ta", "Ta", "Nb", "Nb", "Nb", "Nb", "Nb", "Nb", "Nb", "Nb", "Nb", "Nb", "K", "K", "K", "K", "K", "K", "K", "K", "K", "K", "K", "K", "K"], "cell": [[5.564, 0.0, 0.0], [0.0, 5.564, 0.0], [8.1e-05, 4.2e-05, 47.80933]], "positions": [[1.233118, 1.548935, 47.483017], [1.233037, 1.548893, 7.561528], [1.233037, 1.548893, 15.449369], [4.014422, 1.232398, 7.887763], [4.014422, 1.232398, 15.775604], [1.549578, 4.331602, 7.8e-05], [1.549578, 4.331602, 7.887919], [1.549578, 4.331602, 15.77576], [4.330963, 4.015107, 8.214155], [4.330963, 4.015107, 16.101996], [0.161782, 0.296736, 1.97196], [0.161782, 0.296736, 9.859801], [0.161782, 0.296736, 17.747642], [2.485381, 2.620126, 1.97196], [2.485381, 2.620126, 9.859801], [2.485381, 2.620126, 17.747642], [1.233037, 1.548893, 4.270234], [1.233037, 1.548893, 12.158075], [1.233037, 1.548893, 20.045916], [4.014422, 1.232398, 3.943999], [4.014422, 1.232398, 11.83184], [4.014422, 1.232398, 19.719681], [1.549578, 4.331602, 3.943843], [1.549578, 4.331602, 11.831684], [1.549578, 4.331602, 19.719525], [4.330963, 4.015107, 3.617607], [4.330963, 4.015107, 11.505448], [4.330963, 4.015107, 19.393289], [5.402218, 5.267264, 5.915881], [5.402218, 5.267264, 13.803722], [3.078619, 2.943874, 5.915881], [3.078619, 2.943874, 13.803722], [3.078619, 2.943874, 21.691563], [0.0, 0.0, -0.0], [5.564, 5.564, 7.887841], [5.564, 5.564, 15.775682], [2.782, 2.782, 7.887841], [2.782, 2.782, 15.775682], [5.564, 5.564, 3.943921], [5.564, 5.564, 11.831762], [5.564, 5.564, 19.719603], [2.782, 2.782, 3.943921], [2.782, 2.782, 11.831762], [2.782, 2.782, 19.719603], [2.813848, 5.532196, 1.97196], [2.813848, 5.532196, 9.859801], [2.813848, 5.532196, 17.747642], [0.02595, 2.756037, 1.97196], [0.02595, 2.756037, 9.859801], [0.02595, 2.756037, 17.747642], [2.750152, 0.031804, 5.915881], [2.750152, 0.031804, 13.803722], [5.53805, 2.807963, 5.915881], [5.53805, 2.807963, 13.803722], [5.53805, 2.807963, 21.691563], [1.390763, 1.391155, 23.700628], [1.390788, 1.391168, 31.736864], [1.390813, 1.391181, 39.7731], [4.172873, 1.390779, 23.700617], [4.172898, 1.390792, 31.736853], [4.172923, 1.390805, 39.773089], [4.172948, 1.390818, 47.809325], [1.391139, 4.173227, 23.700628], [1.391164, 4.17324, 31.736864], [1.391189, 4.173253, 39.7731], [4.173249, 4.172852, 23.700616], [4.173274, 4.172865, 31.736852], [4.173299, 4.172878, 39.773088], [4.173324, 4.172891, 47.809324], [5.563982, 3.4e-05, 25.70636], [5.564007, 4.7e-05, 33.742596], [5.564032, 6e-05, 41.778832], [2.782021, 2.782035, 25.711033], [2.782046, 2.782048, 33.747269], [2.782071, 2.782061, 41.783505], [1.390279, 1.39071, 27.718725], [1.390304, 1.390723, 35.754961], [1.390329, 1.390736, 43.791197], [4.173345, 1.390286, 27.71876], [4.17337, 1.390299, 35.754996], [4.173395, 1.390312, 43.791232], [1.390693, 4.173733, 27.71872], [1.390718, 4.173746, 35.754956], [1.390743, 4.173759, 43.791192], [4.173758, 4.173309, 27.718756], [4.173783, 4.173322, 35.754992], [4.173808, 4.173335, 43.791228], [5.56403, 5.563973, 21.694885], [5.5e-05, 5.563986, 29.731121], [8e-05, 5.563999, 37.767357], [0.000105, 5.564012, 45.803593], [2.782017, 2.781984, 29.726447], [2.782042, 2.781997, 37.762683], [2.782067, 2.78201, 45.798919], [5.564006, 5.564003, 23.700622], [5.564031, 5.564016, 31.736858], [5.564056, 5.564029, 39.773094], [2.782006, 2.782003, 23.700622], [2.782031, 2.782016, 31.736858], [2.782056, 2.782029, 39.773094], [2.782, 2.782, -0.0], [5.564019, 5.56401, 27.71874], [5.564044, 5.564023, 35.754976], [5.564069, 5.564036, 43.791212], [2.782019, 2.78201, 27.71874], [2.782044, 2.782023, 35.754976], [2.782069, 2.782036, 43.791212], [2.782027, 5.564016, 25.712485], [2.782052, 5.564029, 33.748721], [2.782077, 4.2e-05, 41.784957], [5.564007, 2.782006, 25.712439], [5.564032, 2.782019, 33.748675], [5.564057, 2.782032, 41.784911], [2.781985, 5.56399, 21.688759], [2.78201, 5.564003, 29.724995], [2.782035, 5.564016, 37.761231], [2.78206, 5.564029, 45.797467], [5.56403, 2.782013, 29.725041], [5.564055, 2.782026, 37.761277], [8e-05, 2.782039, 45.797513]]}, "structure_after_relaxing_A": {"symbols": ["O", "O", "O", "O", "O", "O", "O", "O", "O", "O", "O", "O", "O", "O", "O", "O", "O", "O", "O", "O", "O", "O", "O", "O", "O", "O", "O", "O", "O", "O", "O", "O", "O", "Sb", "Sb", "Sb", "Sb", "Sb", "Sb", "Sb", "Sb", "Sb", "Sb", "Sb", "K", "K", "K", "Ag", "Ag", "Ag", "K", "K", "Ag", "Ag", "Ag", "O", "O", "O", "O", "O", "O", "O", "O", "O", "O", "O", "O", "O", "O", "O", "O", "O", "O", "O", "O", "O", "O", "O", "O", "O", "O", "O", "O", "O", "O", "O", "O", "O", "O", "O", "O", "O", "O", "O", "Ta", "Ta", "Ta", "Nb", "Nb", "Nb", "Nb", "Nb", "Nb", "Nb", "Nb", "Nb", "Nb", "K", "K", "K", "K", "K", "K", "K", "K", "K", "K", "K", "K", "K"], "cell": [[5.564, 0.0, 0.0], [0.0, 5.564, 0.0], [8.1e-05, 4.2e-05, 47.80933]], "positions": [[1.39992, 1.382599, 47.678702], [1.233037, 1.548893, 7.561528], [1.229807, 1.552574, 15.456551], [4.014422, 1.232398, 7.887763], [4.010049, 1.228695, 15.778035], [1.396826, 4.181849, -0.017388], [1.549578, 4.331602, 7.887919], [1.553745, 4.336053, 15.778484], [4.330963, 4.015107, 8.214155], [4.335487, 4.010627, 16.105913], [0.10764, 0.228723, 1.966584], [0.161782, 0.296736, 9.859801], [0.150407, 0.287984, 17.753605], [2.637813, 2.683448, 1.980106], [2.485381, 2.620126, 9.859801], [2.494912, 2.631979, 17.75435], [1.219105, 1.562054, 4.219186], [1.233037, 1.548893, 12.158075], [1.19853, 1.58223, 20.026624], [4.002589, 1.211938, 3.946078], [4.014422, 1.232398, 11.83184], [3.990613, 1.217997, 19.744327], [1.566891, 4.344179, 3.919753], [1.549578, 4.331602, 11.831684], [1.562473, 4.356821, 19.744319], [4.360333, 3.99271, 3.637323], [4.330963, 4.015107, 11.505448], [4.348801, 3.998376, 19.46919], [5.41268, 5.270544, 5.915201], [5.402218, 5.267264, 13.803722], [3.069909, 2.941166, 5.915408], [3.078619, 2.943874, 13.803722], [2.933291, 2.875794, 21.700623], [0.005269, 0.000329, -0.01935], [5.564, 5.564, 7.887841], [5.56362, 5.56419, 15.77908], [2.782, 2.782, 7.887841], [2.782044, 2.782526, 15.778726], [5.563349, 5.559882, 3.940442], [5.564, 5.564, 11.831762], [5.563123, 5.571587, 19.729304], [2.789295, 2.782872, 3.946233], [2.782, 2.782, 11.831762], [2.773874, 2.782665, 19.729249], [2.807916, 5.546038, 1.921373], [2.813848, 5.532196, 9.859801], [2.817659, 5.528484, 17.760206], [0.026327, 2.754905, 1.964896], [0.02595, 2.756037, 9.859801], [0.021808, 2.761448, 17.758917], [2.745058, 0.033806, 5.912036], [2.750152, 0.031804, 13.803722], [5.542881, 2.805682, 5.912499], [5.53805, 2.807963, 13.803722], [5.530901, 2.80626, 21.734074], [1.37469, 1.405249, 23.634716], [1.390788, 1.391168, 31.736864], [1.390294, 1.39053, 39.768432], [4.165696, 1.387828, 23.719448], [4.172898, 1.390792, 31.736853], [4.173159, 1.390568, 39.771911], [4.169867, 1.385618, 47.767813], [1.392483, 4.178968, 23.719846], [1.391164, 4.17324, 31.736864], [1.39024, 4.173466, 39.772934], [4.157005, 4.187853, 23.806745], [4.173274, 4.172865, 31.736852], [4.173168, 4.173481, 39.776317], [4.193017, 4.16023, 47.879675], [5.59061, 0.025017, 25.70227], [5.564007, 4.7e-05, 33.742596], [5.568855, 0.007245, 41.782177], [2.755986, 2.753911, 25.704511], [2.782046, 2.782048, 33.747269], [2.775537, 2.774528, 41.779065], [1.38964, 1.390741, 27.735521], [1.390304, 1.390723, 35.754961], [1.390272, 1.39053, 43.804526], [4.17235, 1.390174, 27.71671], [4.17337, 1.390299, 35.754996], [4.171435, 1.390549, 43.785351], [1.389352, 4.172376, 27.716408], [1.390718, 4.173746, 35.754956], [1.389645, 4.172098, 43.779227], [4.17229, 4.173257, 27.698321], [4.173783, 4.173322, 35.754992], [4.171988, 4.172132, 43.759564], [5.469846, 5.412209, 21.706041], [-0.004202, 5.55984, 29.729336], [8e-05, 5.563999, 37.767357], [-0.03026, 5.528352, 45.791817], [2.785984, 2.786282, 29.724067], [2.782042, 2.781997, 37.762683], [2.806366, 2.818154, 45.795471], [5.550826, 5.562118, 23.697701], [5.564031, 5.564016, 31.736858], [5.56407, 5.564545, 39.771915], [2.782969, 2.79441, 23.701395], [2.782031, 2.782016, 31.736858], [2.781322, 2.781574, 39.773812], [2.772391, 2.765528, -0.011532], [5.565293, 5.566557, 27.713827], [5.564044, 5.564023, 35.754976], [5.562343, 5.562136, 43.788887], [2.78026, 2.781567, 27.716922], [2.782044, 2.782023, 35.754976], [2.783075, 2.783977, 43.787737], [2.777868, 5.567262, 25.716877], [2.782052, 5.564029, 33.748721], [2.781286, 0.000219, 41.782472], [5.562381, 2.782341, 25.707448], [5.564032, 2.782019, 33.748675], [5.563589, 2.781737, 41.782922], [2.757271, 5.587684, 21.759483], [2.782246, 5.563788, 29.723423], [2.782035, 5.564016, 37.761231], [2.78367, 5.559596, 45.778439], [5.563322, 2.782644, 29.723068], [5.564055, 2.782026, 37.761277], [-0.00224, 2.781777, 45.789449]]}}, "run_times": ["r²SCAN relaxation of a strained layer in the DFT code, 4 runs (20 atoms): 41 to 95 s each on 16 vCPUs (Intel Xeon).", "r²SCAN bands and permittivity of a strained layer in the DFT code, 2 runs (20 atoms): 67 to 72 s each on 16 vCPUs (AMD EPYC, Intel Xeon).", "r²SCAN, HSE06, dielectric-dependent hybrid and spin–orbit levels of a strained layer in the DFT code, 2 runs (20 atoms): 109 to 184 s each on 16 vCPUs (AMD EPYC, Intel Xeon).", "r²SCAN relaxation of the superlattice (120 atoms): 265 s on 16 vCPUs (Intel Xeon)."]}